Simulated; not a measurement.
{"material": "amorphous SiO₂/largely crystalline HfO₂ with an oxide layer of 50% Ge and 50% Nb", "family": "dipole layers between amorphous silica and largely crystalline hafnia", "design": {"dopant": "Nb", "codopant": "Ge", "share": 50}, "added_cations_1e14_per_cm2": {"Ge": 3.63, "Nb": 3.63}, "method": "Learned potentials made this structure. NEP89 quenched the two films, and PET-MAD relaxed them, and then, with every mass set to 25 u, melted the middle of the stack at 5000 K, held it at 3200 K for 4.5 ps, cooled it to 1400 K in 9 ps and then to 100 K, and relaxed it. r²SCAN at 500 eV (PAW, Γ point, dipole correction) then relaxed it for up to 12 steps, towards 0.12 eV/Å. Atoms tagged 0 stayed where the potentials put them, and those tagged 2 moved as one body. The undoped stacks' and crystalline oxides' values were calculated beforehand in the DFT code, with the same PAW files. A threshold shift is the vacuum step of a blank, which is the same stack with a layer of HfO₂, less this stack's.", "check_against_measurements": "This method missed its check: for six elements, differences between mean shifts were 0.32 V off, where 0.25 was allowed and predicting no change gives 0.44. That supports a large change's direction, and not its size. The other quantities are unchecked. No measured shift was compared for Ge. No measured shift was compared for Nb.", "limits": "There is no silicon channel, gate metal or fixed charge, and the layer was put at the interface by hand. The potentials have no explicit long-range electrostatics. PET-MAD's energies favour large dipoles more than r²SCAN's do, so it probably exaggerates differences between layers. The slab's free faces can set its gap. The melt's height is fixed by an assumed volume for each oxide, which the added thickness mostly repeats.", "note": "This is one small glass. Its step scatters from glass to glass by 0.6 to 1.2 V, depending on the layer, so only the mean of many is a prediction. A state's shares are as the DFT code divides it among the atoms, and another division would give other shares.", "zero_of_the_shifts": "The blank only adds HfO₂ to HfO₂, which should shift nothing, yet its vacuum step lies 0.26 ± 0.05 V from that of the stack with no layer, for an unknown cause. So the zero of these shifts is unsure by about that much, and those from the blank were mostly more negative than the measured ones. This layer's mean shift is negative from the blank and positive from the stack with no layer, so the calculation doesn't show which way it moves a threshold.", "threshold_shift_of_all_cells_V": {"mean": -0.135, "standard_error": 0.064, "cells": 125, "mean_from_the_stack_with_no_layer": 0.124}, "r2SCAN": {"vacuum_step_hafnia_less_silica_eV": 0.058, "slab_gap_eV": 2.224, "highest_filled_state_shares": {"O": 0.95, "Si": 0.0, "Hf": 0.05, "Nb": 0.0, "Ge": 0.0}, "lowest_empty_state_shares": {"O": 0.33, "Si": 0.01, "Hf": 0.01, "Nb": 0.62, "Ge": 0.03}, "threshold_shift_V": -1.409, "largest_force_left_eV_per_angstrom": 0.282, "dopants": {"Ge": {"effective_coordination_number": 4.17, "oxygen_bond_angstrom": 1.766, "share_of_its_oxygens_on_Si": 0.29, "share_of_its_oxygens_on_Hf": 0.36}, "Nb": {"effective_coordination_number": 4.69, "oxygen_bond_angstrom": 1.933, "share_of_its_oxygens_on_Si": 0.22, "share_of_its_oxygens_on_Hf": 0.56}}, "Si_O_Si_bridges": 44, "oxygens_on_one_Si": 8, "O_O_bonds": 0}, "structure_from_the_learned_potentials": {"cell_angstrom": [10.5, 10.5, 29.0], "elements": "O O O O Si O O Si O Si O Si O O O O O Si Si O O Si Si Si O Si O O O Si O O O Si Si O O O Si O Si O O Si O Si O O Si O O O O O Si O O O O O O Si O Si Si O O O Si O O Si O O Hf O O O O O Hf O Hf Hf O O O Hf Hf O Hf Hf O O Hf Hf O O O O O O O O O Hf O O Hf Hf O O O O O O O Hf O O O Hf Hf Hf O Hf Hf O O O Hf O O O Hf O O O Hf O Hf O Hf O O O O O O O Nb O Ge Ge O Ge O Nb O O O Nb O O Nb Ge O O O O", "tags": "11101010110011101010101001111111010100000111000000000001100111001111000111221212221211212222211111112212122121221211212111211122221221122111212211111111111111111111111111", "positions_angstrom": [[3.466, 4.786, 9.023], [7.818, 8.392, 9.487], [9.335, 10.269, 10.839], [5.884, 2.443, 5.387], [1.08, 4.367, 12.431], [0.564, 1.267, 5.302], [2.258, 5.22, 13.19], [8.22, 1.629, 8.187], [8.92, 6.087, 9.318], [4.73, 4.96, 10.064], [4.979, 0.571, 7.153], [3.121, 4.092, 7.57], [5.712, 1.603, 14.099], [0.854, 9.421, 9.571], [0.349, 3.504, 13.586], [8.508, 2.124, 5.148], [6.851, 2.367, 11.877], [9.2, 8.319, 5.764], [1.58, 8.154, 8.906], [8.0, 7.351, 5.158], [5.73, 1.084, 9.698], [5.835, 0.018, 8.406], [4.399, 0.821, 13.559], [1.862, 1.843, 8.664], [3.276, 1.653, 5.518], [4.507, 7.706, 8.953], [8.111, 2.173, 9.7], [5.854, 3.787, 9.905], [9.616, 7.677, 11.271], [10.128, 6.391, 10.396], [7.33, 8.958, 11.935], [0.901, 6.793, 9.486], [7.012, 6.582, 7.435], [8.541, 8.836, 10.862], [3.934, 6.487, 6.057], [3.074, 8.157, 9.54], [9.583, 1.3, 7.384], [5.411, 6.386, 5.363], [4.66, 1.943, 6.337], [0.157, 7.94, 5.115], [6.974, 6.236, 5.834], [6.724, 3.399, 16.35], [2.973, 1.756, 9.865], [3.908, 5.361, 13.124], [1.915, 0.639, 7.573], [9.534, 1.0, 5.78], [1.792, 3.168, 7.702], [2.84, 7.321, 5.198], [8.152, 7.243, 8.396], [7.395, 0.229, 7.999], [2.162, 9.77, 5.312], [4.149, 7.168, 7.499], [7.429, 4.682, 5.516], [3.195, 5.057, 6.282], [1.643, 8.293, 5.695], [4.475, 9.902, 12.676], [5.236, 6.511, 9.792], [9.048, 9.944, 5.513], [7.467, 2.858, 7.429], [10.038, 1.636, 16.038], [4.279, 4.912, 11.617], [6.582, 2.365, 10.287], [4.41, 3.12, 7.426], [1.981, 0.748, 5.927], [2.405, 1.817, 11.42], [0.469, 1.545, 9.499], [5.406, 9.04, 8.817], [4.23, 8.298, 15.935], [7.337, 3.072, 5.821], [9.196, 7.953, 7.367], [1.437, 8.235, 7.292], [0.345, 0.193, 10.4], [3.114, 5.725, 16.045], [0.59, 8.786, 20.275], [2.074, 0.616, 23.457], [0.321, 7.014, 23.881], [0.142, 9.422, 15.989], [2.077, 9.862, 21.873], [2.182, 8.444, 18.196], [5.574, 9.87, 21.869], [9.073, 0.617, 23.455], [5.574, 7.343, 22.07], [8.973, 10.332, 16.966], [5.574, 0.62, 23.454], [1.547, 6.03, 17.945], [5.406, 3.185, 18.442], [5.574, 2.093, 22.064], [7.325, 2.328, 18.232], [7.325, 8.456, 22.353], [7.324, 4.574, 23.826], [5.574, 5.869, 23.458], [0.325, 3.202, 22.355], [3.825, 4.573, 23.83], [1.658, 1.005, 18.535], [7.57, 7.714, 18.534], [0.233, 2.494, 18.135], [7.081, 5.984, 19.607], [3.742, 5.963, 19.45], [0.46, 6.568, 15.434], [0.334, 6.013, 20.151], [0.324, 4.572, 23.826], [9.074, 7.338, 22.06], [9.146, 6.405, 18.308], [7.327, 7.016, 23.88], [7.137, 8.675, 20.178], [7.325, 3.206, 22.352], [2.074, 7.335, 22.067], [5.286, 5.644, 17.416], [3.823, 8.454, 22.357], [8.972, 4.892, 19.736], [7.324, 9.824, 23.828], [0.322, 9.822, 23.824], [7.332, 3.515, 20.14], [2.074, 2.085, 22.065], [3.821, 0.744, 19.986], [3.821, 8.689, 20.262], [3.822, 7.015, 23.885], [5.485, 4.747, 19.72], [9.075, 2.088, 22.065], [1.978, 8.596, 13.849], [3.677, 3.474, 20.215], [2.0, 4.81, 19.787], [3.823, 3.206, 22.355], [3.709, 7.052, 17.688], [5.467, 8.416, 18.124], [2.251, 9.872, 19.752], [2.074, 5.866, 23.458], [5.573, 4.621, 21.871], [3.823, 1.765, 23.881], [3.825, 9.823, 23.83], [3.582, 2.113, 18.495], [7.323, 1.767, 23.879], [9.072, 9.866, 21.87], [2.073, 3.532, 18.192], [5.477, 9.948, 19.798], [9.075, 4.615, 21.869], [0.324, 1.763, 23.884], [6.692, 0.897, 19.4], [0.32, 7.547, 18.785], [3.865, 0.095, 14.921], [9.074, 5.868, 23.452], [7.118, 0.708, 16.67], [0.325, 8.451, 22.352], [2.076, 4.614, 21.874], [8.98, 3.64, 18.145], [1.725, 3.276, 11.448], [9.332, 8.882, 18.313], [7.463, 8.8, 16.729], [8.242, 0.476, 13.773], [8.327, 3.178, 14.212], [5.082, 4.13, 16.159], [9.069, 8.406, 13.967], [7.307, 1.956, 13.494], [1.446, 5.345, 16.32], [0.076, 5.286, 11.516], [7.596, 9.349, 13.6], [4.781, 4.575, 14.239], [3.924, 8.677, 14.051], [0.372, 3.952, 16.231], [4.215, 6.972, 13.307], [9.205, 1.13, 18.414], [0.308, 8.248, 14.67], [4.68, 0.303, 17.64], [3.509, 1.789, 12.606], [5.691, 9.734, 16.531], [9.919, 2.997, 14.961], [1.341, 0.58, 11.652], [0.267, 3.421, 20.046], [6.141, 9.12, 14.521], [3.87, 2.799, 16.459]]}, "structure_after_r2SCAN": {"cell_angstrom": [10.5, 10.5, 29.0], "elements": "O O O O Si O O Si O Si O Si O O O O O Si Si O O Si Si Si O Si O O O Si O O O Si Si O O O Si O Si O O Si O Si O O Si O O O O O Si O O O O O O Si O Si Si O O O Si O O Si O O Hf O O O O O Hf O Hf Hf O O O Hf Hf O Hf Hf O O Hf Hf O O O O O O O O O Hf O O Hf Hf O O O O O O O Hf O O O Hf Hf Hf O Hf Hf O O O Hf O O O Hf O O O Hf O Hf O Hf O O O O O O O Nb O Ge Ge O Ge O Nb O O O Nb O O Nb Ge O O O O", "tags": "11101010110011101010101001111111010100000111000000000001100111001111000111221212221211212222211111112212122121221211212111211122221221122111212211111111111111111111111111", "positions_angstrom": [[3.443, 4.796, 9.007], [7.749, 8.412, 9.435], [9.203, 10.346, 10.722], [5.884, 2.443, 5.387], [0.746, 4.375, 12.352], [0.564, 1.267, 5.302], [1.918, 5.202, 13.093], [8.22, 1.629, 8.187], [8.849, 6.104, 9.334], [4.655, 4.983, 10.098], [4.979, 0.571, 7.153], [3.121, 4.092, 7.57], [5.263, 1.755, 13.942], [0.823, 9.47, 9.571], [0.013, 3.402, 13.418], [8.508, 2.124, 5.148], [6.777, 2.124, 11.842], [9.2, 8.319, 5.764], [1.525, 8.181, 8.923], [8.0, 7.351, 5.158], [5.67, 1.101, 9.647], [5.835, 0.018, 8.406], [3.901, 1.038, 13.479], [1.862, 1.843, 8.664], [3.276, 1.653, 5.518], [4.471, 7.713, 8.961], [8.055, 2.205, 9.686], [5.783, 3.797, 10.017], [9.441, 7.798, 11.292], [9.982, 6.5, 10.444], [7.103, 9.195, 11.8], [0.79, 6.875, 9.564], [7.012, 6.582, 7.435], [8.37, 8.944, 10.828], [3.934, 6.487, 6.057], [3.026, 8.139, 9.534], [9.583, 1.3, 7.384], [5.411, 6.386, 5.363], [4.66, 1.943, 6.337], [0.157, 7.94, 5.115], [6.974, 6.236, 5.834], [6.046, 3.824, 16.244], [2.882, 1.817, 9.93], [3.508, 5.556, 13.004], [1.915, 0.639, 7.573], [9.534, 1.0, 5.78], [1.792, 3.168, 7.702], [2.84, 7.321, 5.198], [8.152, 7.243, 8.396], [7.395, 0.229, 7.999], [2.162, 9.77, 5.312], [4.149, 7.168, 7.499], [7.429, 4.682, 5.516], [3.195, 5.057, 6.282], [1.643, 8.293, 5.695], [3.721, 10.194, 12.538], [5.194, 6.52, 9.812], [9.048, 9.944, 5.513], [7.467, 2.858, 7.429], [9.578, 1.628, 15.79], [4.066, 4.977, 11.597], [6.522, 2.348, 10.28], [4.41, 3.12, 7.426], [1.981, 0.748, 5.927], [2.104, 1.98, 11.388], [0.423, 1.562, 9.422], [5.356, 9.054, 8.811], [3.468, 8.523, 15.702], [7.337, 3.072, 5.821], [9.196, 7.953, 7.367], [1.437, 8.235, 7.292], [0.23, 0.237, 10.35], [2.517, 5.95, 16.076], [-0.263, 9.298, 19.988], [1.192, 1.173, 23.226], [-0.561, 7.572, 23.65], [-0.685, 9.196, 16.079], [1.195, 10.42, 21.642], [1.411, 8.994, 17.967], [4.693, 10.427, 21.638], [8.191, 1.174, 23.224], [4.692, 7.9, 21.839], [8.136, 10.701, 16.634], [4.692, 1.177, 23.222], [0.746, 6.606, 17.701], [4.565, 3.722, 18.237], [4.692, 2.65, 21.832], [6.546, 2.843, 18.094], [6.443, 9.014, 22.122], [6.443, 5.132, 23.595], [4.692, 6.427, 23.227], [-0.556, 3.76, 22.124], [2.943, 5.131, 23.599], [0.861, 1.587, 18.382], [6.668, 8.209, 18.302], [-0.626, 2.947, 18.006], [6.296, 6.541, 19.523], [2.892, 6.502, 19.294], [-0.01, 6.492, 15.146], [-0.547, 6.584, 19.85], [-0.558, 5.13, 23.595], [8.193, 7.895, 21.829], [8.269, 6.952, 18.022], [6.445, 7.574, 23.649], [6.238, 9.19, 19.947], [6.443, 3.764, 22.121], [1.192, 7.893, 21.836], [4.647, 6.17, 17.416], [2.941, 9.012, 22.126], [8.117, 5.5, 19.522], [6.442, 10.382, 23.597], [-0.559, 10.379, 23.593], [6.472, 4.063, 19.903], [1.192, 2.643, 21.834], [2.986, 1.279, 19.781], [2.972, 9.222, 20.038], [2.94, 7.572, 23.654], [4.667, 5.316, 19.492], [8.193, 2.646, 21.834], [1.305, 8.775, 13.829], [2.777, 4.007, 19.958], [1.127, 5.41, 19.599], [2.942, 3.763, 22.124], [2.883, 7.548, 17.536], [4.613, 8.94, 17.899], [1.413, 10.389, 19.544], [1.192, 6.423, 23.227], [4.692, 5.178, 21.64], [2.942, 2.323, 23.65], [2.944, 10.381, 23.599], [2.769, 2.63, 18.313], [6.441, 2.324, 23.648], [8.19, 10.423, 21.639], [1.24, 4.184, 17.851], [4.639, 10.48, 19.578], [8.193, 5.172, 21.638], [-0.558, 2.321, 23.653], [5.853, 1.443, 19.242], [-0.56, 8.145, 18.429], [3.419, 0.322, 14.865], [8.192, 6.426, 23.221], [6.268, 1.104, 16.481], [-0.557, 9.009, 22.121], [1.194, 5.172, 21.643], [8.204, 4.171, 18.016], [1.355, 3.399, 11.231], [8.352, 9.462, 18.179], [6.608, 9.196, 16.424], [7.694, 0.371, 14.07], [7.883, 3.211, 14.158], [4.397, 4.588, 16.158], [8.382, 8.23, 13.92], [6.929, 1.907, 13.535], [0.891, 5.379, 16.397], [-0.255, 5.375, 11.561], [7.014, 9.278, 13.545], [4.365, 5.018, 14.244], [3.252, 8.834, 13.847], [-0.384, 4.119, 16.068], [3.579, 7.199, 12.996], [8.335, 1.644, 18.034], [-0.356, 8.192, 14.622], [3.867, 0.785, 17.469], [3.052, 2.155, 12.682], [4.846, 10.225, 16.312], [9.514, 3.029, 14.783], [1.106, 0.702, 11.649], [-0.468, 3.926, 19.845], [5.428, 9.167, 14.182], [3.138, 3.238, 16.267]]}, "run_times": ["melt and quench of 2 cells with the learned potential PET-MAD, 64 runs (170 atoms): 2,487 to 5,472 s each on 4 vCPUs (AMD EPYC, Intel Xeon).", "r²SCAN relaxation, 128 runs (170 atoms): 121 to 1,749 s each on 16 vCPUs (AMD EPYC, Intel Xeon).", "HSE06 single point, 4 runs (170 atoms): 461 to 986 s each on 16 vCPUs (AMD EPYC, Intel Xeon)."]}